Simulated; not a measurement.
{"formula": "CsTlAg2I4", "space_group": "I222", "property": "effective masses", "method": {"name": "r²SCAN+rVV10 without spin–orbit coupling or phonons, as the bare bands' conductivity masses, averaged over each edge's carriers at 300 K", "program": "The DFT code and BoltzTraP2 26.3.1", "known_error": "In our tests against HSE06 with spin–orbit coupling, r²SCAN's mean masses were 8% off for the electrons of 12 semiconductors and 13% off for the holes of nine, which were mostly too light."}, "notes": ["A carrier's mass is the harmonic mean over directions.", "The distance to the next band is the least at one k-point, among the states within 0.1 eV of the edge.", "Spin–orbit coupling on its heavy atoms can change the masses markedly.", "Coordinates of k are in the reciprocal axes of the conventional cell.", "The remaining notes are on the crystal's structure and ground state.", "r²SCAN+rVV10 puts Cu's and Ag's filled d levels too high, so such a compound's gap is typically 1 to 2 eV too narrow, and can close."], "structure": {"cell": {"a": 8.441, "b": 8.79, "c": 8.699}, "sites": [["Cs", "2a", 0, 0, 0], ["Tl", "2c", 0, 0, 0.5], ["Ag", "4j", 0, 0.5, 0.1689], ["I", "8k", 0.2266, 0.2955, 0.7852]], "relaxed_in": "r²SCAN+rVV10", "starting_structure": "a calculated one from the Alexandria database"}, "values": {"electron_mass_mₑ": 1.8, "electron_masses_by_direction_mₑ": {"along c": 1.5, "along a": 2.1, "along b": 2.1}, "electron_density_of_states_mass_mₑ": 2.9, "effective_density_of_conduction_states_at_300_K_per_cm3": 1.3e+20, "conduction_bottom_at": "Γ", "distance_to_the_next_conduction_band_eV": 1.17, "hole_mass_mₑ": 0.82, "hole_masses_by_direction_mₑ": {"along b": 0.59, "along a": 0.71, "along c": 1.9}, "hole_density_of_states_mass_mₑ": 0.9, "effective_density_of_valence_states_at_300_K_per_cm3": 2.2e+19, "valence_top_at": "zone-boundary point k = (0, 1, 0)", "distance_to_the_next_valence_band_eV": 0.29}, "ground_state": {"method": "r²SCAN+rVV10", "program": "dft", "energy_above_hull_meV_per_atom": 75, "magnetic_order": "none"}, "run_times": {"this_property": ["r²SCAN+rVV10 single point with band energies, 2 runs (8 atoms, 3×3×3 k-mesh): 12 s (bands at 1 k-point) and 33 s (bands at 38 k-points) on 4 vCPUs (Intel Xeon).", "r²SCAN+rVV10 single point with band energies, 4 runs (8 atoms, 3×3×3 k-mesh): from 20 s (bands at 252 k-points) to 62 s (bands at 320 k-points) on 16 vCPUs (Intel Xeon), summing to 3.0 min.", "BoltzTraP2, band interpolation and Boltzmann transport (8 atoms, 4 bands, 444 irreducible k-points): 5 s on 4 vCPUs (AMD EPYC).", "Together these used 51 vCPU-minutes."]}}